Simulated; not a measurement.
{"formula": "SrCdF4", "space_group": "I4_1/a", "property": "effective masses", "method": {"name": "r²SCAN without spin–orbit coupling or phonons, as the bare bands' conductivity masses, averaged over each edge's carriers at 300 K", "program": "The DFT code and BoltzTraP2 26.3.1", "known_error": "We have no test on bands as narrow as its holes', whose masses depend strongly on the functional, and whose real carriers often hop as small polarons, while in our tests the electrons' masses of 12 semiconductors were 8% off HSE06's."}, "notes": ["A carrier's mass is the harmonic mean over directions.", "The distance to the next band is the least at one k-point, among the states within 0.1 eV of the edge.", "Coordinates of k are in the reciprocal axes of the conventional cell.", "The remaining notes are on the crystal's structure and ground state.", "The gap of a halide in r²SCAN is typically 25 to 35% too narrow, by our tests."], "structure": {"origin_choice": 2, "cell": {"a": 5.603, "c": 11.125}, "sites": [["Sr", "4a", 0, 0.25, 0.125], ["Cd", "4b", 0, 0.25, 0.625], ["F", "16f", 0.2456, 0.0156, 0.7476]], "relaxed_in": "r²SCAN", "starting_structure": "a calculated one, made by putting other elements into a structure from the Materials Project or the Crystallography Open Database and relaxing it with the learned potential PET-OMat"}, "values": {"electron_mass_mₑ": 0.54, "electron_masses_by_direction_mₑ": {"in the ab plane": 0.54, "along c": 0.52}, "electron_density_of_states_mass_mₑ": 0.53, "effective_density_of_conduction_states_at_300_K_per_cm3": 9.7e+18, "conduction_bottom_at": "Γ", "distance_to_the_next_conduction_band_eV": 3.29, "hole_mass_mₑ": 4.0, "hole_masses_by_direction_mₑ": {"in the ab plane": 3.7, "along c": 4.8}, "hole_density_of_states_mass_mₑ": 11, "effective_density_of_valence_states_at_300_K_per_cm3": 9.6e+20, "valence_top_at": "near k = (0.3, 0, 1)", "distance_to_the_next_valence_band_eV": 0.0}, "ground_state": {"method": "r²SCAN", "program": "dft", "energy_above_hull_meV_per_atom": 22, "magnetic_order": "none"}, "notes_on_the_results": {"notes": ["The remaining notes are on the crystal's structure and ground state.", "The crystal's structure is within 0.1 Å of space group I4_1/amd."]}, "run_times": {"this_property": ["r²SCAN single point with band energies (12 atoms, 4×4×4 k-mesh, bands at 49 k-points): 17 s on 4 vCPUs (Intel Xeon).", "r²SCAN single point with band energies, 4 runs (12 atoms, 4×4×4 k-mesh): from 5 s (bands at 269 k-points) to 16 s (bands at 320 k-points) on 16 vCPUs, summing to 40 s.", "BoltzTraP2, band interpolation and Boltzmann transport (12 atoms, 9 bands, 568 irreducible k-points): 8 s on 4 vCPUs (Intel Xeon).", "Together these used 12 vCPU-minutes."]}}